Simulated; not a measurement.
{"formula": "LiNdGeO4", "space_group": "Pbcn", "property": "elastic stiffness", "method": {"name": "r²SCAN, from the stresses under strains of about 1% with the atoms relaxed, at 0 K", "program": "our DFT code", "known_error": "In our tests of r²SCAN on semiconductors and insulators without moments, the bulk modulus was typically 6% from the measured one (167 crystals), and the shear modulus 4%, mostly too high (57)."}, "notes": ["The constants are the independent ones, in Voigt's notation, with x along a and y in the plane of a and b.", "The first three moduli are a polycrystal's, as Hill's means of Reuss's and Voigt's bounds, and they give the sound speeds and the Debye temperature. The hydrostatic bulk modulus is a single crystal's, in the limit of zero pressure. The minimum conductivity is Cahill's estimate of what vibrations alone would carry in the same solid fully disordered, at high temperature, and isn't the crystal's.", "An elastically stable crystal can still have unstable vibrations.", "With 4f held in the core, any softening from those electrons' order or their response to a strain is left out. In our tests on 19 such crystals of trivalent lanthanides, eight of them elements, the bulk modulus was typically 4% from the measured one.", "The remaining notes are on the crystal's structure and ground state.", "Nd is calculated as trivalent, with its 4f electrons held in the core, so their moment and levels are left out. Its PAW file is pslibrary's, regenerated with an added f projector that was set by agreement with VASP.", "The gap in r²SCAN is usually too narrow, but the 4f levels that are left out, above all Pr's and Tb's, can really lie inside a wide gap, and make the real one narrower still."], "values": {"bulk_modulus_GPa": 137, "shear_modulus_GPa": 69.1, "young_modulus_GPa": 178, "poisson_ratio": 0.28, "elastically_stable": true, "elastic_constants_GPa": {"C11": 259, "C12": 100, "C13": 87.6, "C22": 196, "C23": 89.1, "C33": 231, "C44": 62.1, "C55": 74.8, "C66": 75.5}, "density_g_per_cm3": 5.8, "hydrostatic_bulk_modulus_GPa": 136, "bulk_modulus_bounds_GPa": [136, 138], "shear_modulus_bounds_GPa": [68.6, 69.7], "universal_anisotropy_index": 0.1, "bulk_over_shear_modulus": 1.98, "young_moduli_along_x_y_z_GPa": [198, 142, 182], "linear_compressibilities_along_x_y_z_per_TPa": [1.86, 3.03, 2.46], "longitudinal_sound_speed_km_per_s": 6.29, "transverse_sound_speed_km_per_s": 3.45, "mean_sound_speed_km_per_s": 3.85, "debye_temperature_K": 504, "minimum_lattice_thermal_conductivity_W_per_m_K": 1.4}, "structure": {"cell": {"a": 5.105, "b": 11.95, "c": 5.403}, "sites": [["Li", "4c", 0, 0.2334, 0.25], ["Nd", "4c", 0, 0.887, 0.25], ["Ge", "4c", 0, 0.611, 0.25], ["O", "8d", 0.1755, 0.2973, 0.5473], ["O", "8d", 0.2506, 0.0431, 0.4136]], "relaxed_in": "r²SCAN", "starting_structure": "a measured one from the Crystallography Open Database"}, "ground_state": {"method": "r²SCAN", "program": "our DFT code", "energy_above_hull_meV_per_atom": 0, "magnetic_order_without_4f_moments": "none"}, "run_times": {"this_property": ["Our DFT code, r²SCAN relaxation in a fixed cell for the elastic constants, 7 runs (28 atoms, 60 k-points): from 36 s (3 steps) to 7.6 min (5 steps) on 4 vCPUs, summing to 14 min."]}}